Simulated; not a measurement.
{"formula": "CdPa2O6", "space_group": "Immm", "property": "relaxed structure and formation energy", "method": {"name": "r²SCAN", "program": "dft", "known_error": "On compounds of Pa to Cm in our tests, with or without rVV10, it missed over 50 measured formation enthalpies by 0.07 to 0.08 eV per atom and 147 volumes by 2.2% on average. Its competing phases and elements may have used any of our builds. Put on one zero, their energies agreed within 0.13 meV per atom in nine of ten, but about one magnetic run in fifty ended in another state."}, "notes": ["A learned potential took the relaxation's first steps, and DFT finished it. No distortion of lower symmetry was looked for, except any that an order of spins or orbitals brings, so the crystal may be unstable against one.", "The values with spin–orbit coupling rest on a further run, with no atom moved. All the others leave it out. With Pa to Cm we haven't tested the coupling's effect on the formation energy against measurement, and it can differ much between functionals and between programs.", "The hull is built from a list of measured and predicted phases of these elements, in the same method. Most of those were relaxed by a learned potential and then loosely by DFT, which in a few left the potential's cell as it was.", "In our tests the cohesive energies of Th to Cm missed by up to 1 eV per atom.", "A label such as O1 counts that element's sites, in the structure's order.", "The formation energy is relative to hcp Cd, tetragonal Pa and O₂ molecules.", "Our list of phases has no other structure of this formula, so none was compared.", "Few compounds of Pa have been made, so a missing competing phase is likelier than usual.", "Protactinium has no stable isotope, so this crystal is radioactive.", "Where empty 5f levels set the gap, that in r²SCAN can be far narrower than a hybrid functional's, and we haven't tested it against measurement."], "structure": {"cell": {"a": 3.841, "b": 5.385, "c": 11.281}, "sites": [["Cd", "2a", 0, 0, 0], ["Pa", "4i", 0, 0, 0.3365], ["O", "4h", 0, 0.233, 0.5], ["O", "8l", 0, 0.2604, 0.1745]], "relaxed_in": "r²SCAN", "before_relaxation": {"source": "a guess, made by putting other elements into another crystal's structure, and relaxing or resizing it with learned potentials", "space_group": "Immm", "cell": {"a": 3.831, "b": 5.395, "c": 11.31}, "sites": [["Cd", "2a", 0, 0, 0], ["Pa", "4i", 0, 0, 0.3366], ["O", "4h", 0, 0.2322, 0.5], ["O", "8l", 0, 0.2604, 0.1745]]}}, "values": {"formation_energy_eV_per_atom": -3.33, "energy_above_hull_meV_per_atom": 0, "cohesive_energy_eV_per_atom": 6.76, "band_gap_eV": 3.0, "gap_is_direct": true, "least_direct_gap_eV": 3.0, "density_g_per_cm3": 9.54, "volume_Å3_per_atom": 12.96, "magnetic_order": "none", "formation_energy_with_spin_orbit_eV_per_atom": -3.349, "band_gap_with_spin_orbit_eV": 2.92, "least_direct_gap_with_spin_orbit_eV": 2.92, "dimensions_of_bonding": 3, "is_polar": false, "nearest_neighbours_Å": {"Pa–O": 2.23, "Cd–O": 2.4}, "neighbours": {"Cd": "8 O (4 at 2.40 and 4 at 2.42 Å) [CdO₈ cube]", "Pa": "8 O (2 at 2.23, 2 at 2.30 and 4 at 2.32 Å) [PaO₈ cube]", "O1": "2 Pa at 2.23 Å and 2 Cd at 2.40 Å", "O2": "3 Pa (1 at 2.30 and 2 at 2.32 Å) and 1 Cd at 2.42 Å"}, "shortest_distances_of_other_pairs_Å": {"Pa–Pa": 3.69, "Cd–Pa": 3.79, "Cd–Cd": 3.84}, "lowest_mixture_of_other_formulas": [{"formula": "Pa2O5", "space_group": "R-3m", "share_of_atoms": 0.778, "formation_energy_eV_per_atom": -3.848, "structure_is_from": "our own calculations"}, {"formula": "CdO", "space_group": "Fm-3m", "share_of_atoms": 0.222, "formation_energy_eV_per_atom": -1.257, "structure_is_from": "the Materials Project"}], "energy_above_that_mixture_meV_per_atom": -58}, "notes_on_the_results": {"notes": ["Through its 8 O, Cd shares edges with 2 Cd and 10 Pa. Through its 8 O, Pa shares edges with 5 Cd and 7 Pa.", "The relaxed crystal is itself among the listed phases, one built by analogy with a form of YU₂O₆.", "No moments survive from a start with parallel spins.", "The band gap is direct, at Γ."]}, "run_times": {"relaxation_and_ground_state": ["The learned potential PET-MAD, first guess at the structure, which DFT may not use (9 atoms): 11 s on 4 vCPUs (Intel Xeon).", "r²SCAN single point, 3 runs (9 atoms): from 6 s (48 k-points) to 12 s (320 k-points) on 4 vCPUs (AMD EPYC), summing to 28 s.", "r²SCAN relaxation (9 atoms, 72 k-points, 6 steps): 12 s on 4 vCPUs (AMD EPYC).", "r²SCAN single point with band energies, 2 runs (9 atoms, 72 k-points): 7 s (bands at 9 k-points) and 14 s (bands at 108 k-points) on 4 vCPUs (AMD EPYC).", "r²SCAN+SOC single point with band energies (9 atoms, 48 k-points, bands at 9 k-points): 10 s on 4 vCPUs (AMD EPYC).", "Together these used 5.5 vCPU-minutes."]}}